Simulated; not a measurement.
{"formula": "BaNb2O3(PO4)2", "space_group": "R-3c", "property": "lattice thermal conductivity", "of": {"temperature_K": 600}, "method": {"name": "the phonons' Boltzmann equation with three-phonon, four-phonon and isotope scattering, and wave-like tunnelling between branches, on forces from r²SCAN", "program": "The DFT code, phono3py 4.13 and FourPhonon 1.3, with our own scripts for the force constants", "known_error": "In our tests near 300 K, some in PBEsol, crystals that were too anharmonic for this method or had imaginary modes came out at 0.3 to 4 times the measured value."}, "notes": ["The crystal is taken as perfectly ordered, and any mixing of its elements on one kind of site, as in a solid solution, would usually lower the conductivity, and greatly if their masses differ widely.", "An element's sites are numbered in the order in which the structure lists them.", "Wavevectors q are in the reciprocal axes of the conventional cell.", "The remaining notes are on the crystal's structure and ground state.", "In a wide-gap oxide of Ti, V, Nb, Ta, Mo or W, the gap in r²SCAN is typically 0 to 15% below the measured edge of absorption, by our tests."], "caution": "Some of these results are doubtful; see the notes after them.", "structure": {"cell": {"a": 5.089, "c": 59.069}, "sites": [["Ba", "6b", 0, 0, 0], ["Nb", "12c", 0, 0, 0.0656], ["P", "12c", 0, 0, 0.2009], ["O", "12c", 0, 0, 0.1754], ["O", "18e", 0.3856, 0, 0.25], ["O", "36f", 0.0138, 0.4339, 0.3765]], "relaxed_in": "r²SCAN", "starting_structure": "a calculated one from the Materials Cloud three-dimensional crystals database, as copied in the data set Massive Atomic Diversity"}, "values": {"conductivity_W_per_m_K": null}, "ground_state": {"method": "r²SCAN", "program": "dft", "energy_above_hull_meV_per_atom": 0, "magnetic_order": "none"}, "notes_on_the_results": {"notes": ["The conductivity isn't settled, since at 600 K the calculated widths of its phonons are on average 8.1% of their frequencies, and we trust this perturbation theory only up to 8%. The fitted force constants give no imaginary phonon.", "The solution itself came to 1.19 W/(m K), as a mean over directions. That and the figures below may be far off, and count as no values. In our tests, crystals that were too anharmonic mostly came out at 0.4 to 0.9 times their measured conductivities, but CuI at 4 times. The force constants were fitted to the forces in 46 randomly displaced supercells, with Born charges found by perturbation theory with r²SCAN.", "By direction, the solution came to 1.30 W/(m K) in the plane of a and b, and 0.98 along c.", "The heat capacity is 2.65 MJ/(m³ K). In displacements as large as classical thermal motion's, the cubic forces are 19% of the harmonic ones. The strongest bonds set that figure, which says little of a loosely held atom. Over all the modes, most of which carry little heat, the phonons' widths are on average 8.1% of their frequencies. Four-phonon collisions make 29% of the scattering of those that carry the heat.", "Half of the heat is carried by phonons below 90 cm⁻¹, and nine tenths below 838, in a spectrum that reaches 1190. Half is carried by free paths of over 0.98 nm, in modes that hold 3.8% of the heat capacity. Half is carried by phonons that are faster than 2.2 km/s, and half by those that live longer than 0.56 ps. These medians follow whichever modes still carry the heat, so more scattering can raise them.", "By frequency, in steps of 200 cm⁻¹ from zero, the shares of the heat are 66, 13, 3, 5, 6 and 6%. By branch, counted from the lowest at each wavevector, the first 6 carry 13, 8, 7, 7, 4 and 2%, and the other 90 together 59%.", "These are the 8 modes with the largest shares of the heat on this mesh of 147 wavevectors, each with its number of equivalent wavevectors, its frequency, speed and lifetime, and their joint share: branch 1 at q = (1/7, 0, 0), ×6, 34 cm⁻¹, 3.2 km/s, 2.5 ps, 4.2%; branch 1 at q = (1/7, 0, 1), ×6, 38 cm⁻¹, 3.1 km/s, 2.4 ps, 3.1%; branch 4 at q = (1/7, 0, 0), ×6, 50 cm⁻¹, 3.3 km/s, 1.7 ps, 3.1%; branch 3 at q = (0, 0, 1), a wave that triples the cell, ×2, 27 cm⁻¹, 4.7 km/s, 5.1 ps, 3.0%; branch 2 at q = (1/7, 0, 0), ×6, 35 cm⁻¹, 2.5 km/s, 2.3 ps, 2.4%; branch 1 at q = (0, 0, 1), a wave that triples the cell, ×2, 19 cm⁻¹, 3.1 km/s, 8.4 ps, 2.2%; branch 2 at q = (0, 0, 1), a wave that triples the cell, ×2, 19 cm⁻¹, 3.1 km/s, 8.4 ps, 2.2%; branch 5 at q = (1/7, 0, 1), ×6, 54 cm⁻¹, 3.3 km/s, 1.2 ps, 1.8%. The modes nearest Γ also stand for the longer waves that the mesh misses, so their shares, and those of the lowest frequencies, depend on the mesh. The four-phonon rates are sampled at random, so the lifetime and share of a mode that is scattered mostly that way can be far off.", "It would be 21% higher without four-phonon scattering, the same with one isotope of each element, and the same by relaxation times, which treat every collision as resisting the flow. Tunnelling between modes gives 58% of it, or 0.69 W/(m K), which is left out of the shares of the heat above. Our own correction for the longest sound waves, which phono3py's mesh samples poorly, gives 4% of the conductivity. In grains of 100 nm, whose walls scatter every phonon, it is 1.17 W/(m K), or 98% as much. Of the heat in those grains, tunnelling aside, half is carried below 92 cm⁻¹ and nine tenths below 839, and the lowest three branches carry 26%. With the bulk crystal's tunnelling, the conductivity within such a grain is 1.29 W/(m K) along a, 1.29 along b and 0.95 along c. Tunnelling isn't calculated again for the mean values without four-phonon scattering, with one isotope of each element and in grains, but is held at 0.69 W/(m K).", "By the fitted force constants, the lowest optical mode at Γ is 46 cm⁻¹, moving the atoms mostly perpendicular to c, with 53% of its kinetic energy on Nb, 35% on O (25% on O3) and 12% on P; and the lowest mode of the waves that double the cell, at q = (0, 0, 3/2), is 27 cm⁻¹, moving the atoms mostly perpendicular to c, with 33% of its kinetic energy on Nb, 30% on O (19% on O3), 26% on Ba and 11% on P. Under 40 cm⁻¹ the fit can be off by tens of cm⁻¹, and can hide a weak instability.", "At 600 K its phonons are strongly damped. Heat then also shifts their frequencies, which is left out, and can change the value by a third or more.", "A separate calculation of its harmonic spectrum, by frozen waves, found no imaginary mode at its own wavevectors."]}, "run_times": {"this_property": ["Drawing of randomly displaced supercells: 2 s on 4 vCPUs (Intel Xeon).", "r²SCAN single point, 50 runs: from 11 s (96 atoms, 3 k-points) to 41 s (160 atoms, 4 k-points) on 16 vCPUs (AMD EPYC), summing to 19 min.", "r²SCAN DFPT permittivity and Born charges with their ground state (32 atoms, 25 k-points, further k-points of its own for the field's response): 33 s on 16 vCPUs (AMD EPYC).", "phono3py and FourPhonon, phonon Boltzmann transport with three-phonon scattering and randomly sampled four-phonon processes, after a fit of force constants to given forces (32 atoms, 147 three-phonon q-points): 5.7 min on 16 vCPUs (AMD EPYC).", "Together these used 6.7 vCPU-hours."]}}